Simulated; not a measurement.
{"formula": "Sr2CuAuAl4", "space_group": "Amm2", "property": "Bader charges", "method": {"name": "r²SCAN, with Bader's analysis of the density", "program": "our DFT code", "known_error": "In our tests on over 100 crystals, our DFT code's and VASP's mean charges of an element differed by 0.01 e in the median, and by about 0.3 e at most, in perchlorates, where our DFT code's match a calculation with all the electrons."}, "notes": ["Sites are numbered by element in the order of the structure's list, and are given only where an element's atoms differ by 0.05 e or more.", "A Bader charge is not an oxidation state: in a salt it's usually smaller, and in an alloy it also counts how the atoms share the space.", "Our own script averages the atoms' charges, and gives any maximum of the density on a bond between two like atoms of a non-metal or metalloid to those atoms.", "Electrons between the atoms, as in an electride, count as an atom's unless the density has a maximum there.", "The values leave out spin–orbit coupling."], "values": {"mean_charges_e": {"Sr": 1.33, "Cu": -2.27, "Au": -3.27, "Al": 0.72}, "charges_of_unlike_sites_e": {"Al1": 0.6, "Al2": 0.84}, "mean_basin_volumes_Å3": {"Sr": 20.6, "Cu": 27.2, "Au": 37.4, "Al": 18.4}}, "structure": {"cell": {"a": 7.338, "b": 4.196, "c": 11.653}, "sites": [["Sr", "2a", 0, 0, 0], ["Sr", "2b", 0.5, 0, 0.0956], ["Cu", "2a", 0, 0, 0.2737], ["Au", "2b", 0.5, 0, 0.8209], ["Al", "4c", 0.1808, 0, 0.7228], ["Al", "4c", 0.3031, 0, 0.3693]], "relaxed_in": "r²SCAN", "starting_structure": "a calculated one from the Open Quantum Materials Database"}, "ground_state": {"method": "r²SCAN", "program": "our DFT code", "energy_above_hull_meV_per_atom": 16, "magnetic_order": "none"}, "run_times": {"this_property": ["Our DFT code, r²SCAN single point with Bader charges (8 atoms, 540 k-points): 34 s on 4 vCPUs (AMD EPYC)."]}}